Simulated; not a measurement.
{"formula": "Cs3RbCd2Ge2", "space_group": "Pm", "property": "spin–orbit splittings at the band edges", "method": {"name": "r²SCAN with spin–orbit coupling", "program": "dft", "known_error": "In our tests on 11 semiconductors with no atom heavier than tellurium, r²SCAN's split-off energies were typically 5% under the measured ones (in Carrier and Wei, arXiv:cond-mat/0403409), while its gaps are usually too narrow, and its spin splittings have had only one test against measurement (Sakano et al., arXiv:1205.3005)."}, "notes": ["The bands, and so the gap, were made self-consistent with spin–orbit coupling, with no atom moved."], "caution": "The crystal's structure or ground state is in some doubt; see the notes after the results.", "structure": {"cell": {"a": 7.035, "b": 6.692, "c": 7.259, "beta": 107.99}, "sites": [["Cs", "1a", 0, 0, 0], ["Cs", "1a", 0.3443, 0, 0.6709], ["Cs", "1b", 0.0725, 0.5, 0.3747], ["Rb", "1b", 0.7323, 0.5, 0.7047], ["Cd", "2c", 0.5375, 0.2493, 0.1922], ["Ge", "1a", 0.7715, 0, 0.4325], ["Ge", "1b", 0.3167, 0.5, 0.9421]], "relaxed_in": "r²SCAN", "starting_structure": "a calculated one from the Open Quantum Materials Database"}, "values": {"r²SCAN_gap_without_the_coupling_eV": 0.44, "r²SCAN_gap_with_the_coupling_eV": 0.44, "valence_top_at": "Γ", "conduction_bottom_at": "Γ", "valence_spin_splitting_meV": 0, "valence_spin_splitting_coefficient_α_eV_Å": 0.07, "conduction_spin_splitting_meV": 0, "conduction_spin_splitting_coefficient_α_eV_Å": 0.06}, "ground_state": {"method": "r²SCAN", "program": "dft", "energy_above_hull_meV_per_atom": 3, "magnetic_order": "none"}, "notes_on_the_results": {"notes": ["Without the coupling, neither edge is a threefold level that lies clear of the other bands, so no split-off energy is given.", "Spins at the valence edge: the band's two branches lie within 1 meV of each other. Near Γ they part by 2αk, with a linear coefficient α of 0.07 eV Å roughly along [2 0 3], under 0.05 along [0 1 0], and next to nothing at right angles to both. The spins mix Rashba's pattern with Dresselhaus's. Their component along any one axis makes up at most 81% of their squared length, with each direction of k weighted by its splitting squared. Rashba's pattern makes up 26% of the spins' squared length, with the same weights.", "Spins at the conduction edge: the band's two branches lie within 1 meV of each other. Near Γ they part by 2αk, with a linear coefficient α of 0.06 eV Å along [0 1 0], under 0.05 along [2 0 −3], and next to nothing at right angles to both. The spins circle round the point at right angles to k, in Rashba's pattern. Their component along any one axis makes up at most 77% of their squared length, with each direction of k weighted by its splitting squared. Rashba's pattern makes up 91% of the spins' squared length, with the same weights.", "The remaining notes are on the crystal's structure and ground state.", "In r²SCAN, a gap as narrow as this crystal's is often half the real one, or less."]}, "run_times": {"this_property": ["r²SCAN+SOC single point with band energies (8 atoms, 48 k-points, with a search for the band edges over many further k-points): 99 s on 16 vCPUs (Intel Xeon)."]}}